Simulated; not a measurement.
{"formula": "Ba6As2NTe", "space_group": "P2_1/c", "property": "magnetic ground state among collinear orders", "method": {"name": "r²SCAN+rVV10", "program": "dft", "known_error": "On metals with no moment on V to Ni or in an f shell in our tests, it told rightly whether a magnet has a net moment or is an antiferromagnet in 4 of 7, gave moments to 7 of 18 that have no magnetic order, and made weak magnets' moments several times too large. Its competing phases and elements may have used any of our builds. Put on one zero, their energies agreed within 0.13 meV per atom in nine of ten, but about one magnetic run in fifty ended in another state."}, "notes": ["The moments are spins alone, and a site's is that within a sphere whose radius is about 0.4 of its atom's shortest bond.", "A label such as Ba3 counts that element's sites, in the structure's order.", "The values with spin–orbit coupling rest on a further run, with no atom moved and the spins started along c. All the others leave it out.", "The polarisation is averaged over about 0.1 eV."], "caution": "Some of these results are doubtful; see the notes after them.", "structure": {"cell": {"a": 7.608, "b": 8.6, "c": 13.465, "beta": 123.29}, "sites": [["Ba", "4e", 0.0759, 0.2107, 0.4284], ["Ba", "4e", 0.2181, 0.6607, 0.4275], ["Ba", "4e", 0.3673, 0.0552, 0.2213], ["As", "4e", 0.1985, 0.1005, 0.7448], ["N", "2a", 0, 0, 0], ["Te", "2d", 0.5, 0, 0.5]], "relaxed_in": "r²SCAN+rVV10", "starting_structure": "a calculated one from the Alexandria database"}, "values": {"magnetic_order": "ferromagnetic", "kind_of_order_is_decided_in_this_method": false, "net_moment_μB_per_formula_unit": 0.97, "magnetisation_T": 0.031, "site_moments_μB": {"Ba3": 0.03}, "spin_polarisation_at_fermi_level_percent": 80, "with_spin_orbit": {"net_spin_moment_μB_per_formula_unit": 0.97}, "without_it_on_the_same_k_points": {"net_spin_moment_μB_per_formula_unit": 0.97}, "list_of_orders": [{"order": "parallel spins", "energy_meV_per_magnetic_atom": 0}, {"order": "no moments", "energy_meV_per_magnetic_atom": 10.4}]}, "ground_state": {"method": "r²SCAN+rVV10", "program": "dft", "energy_above_hull_meV_per_atom": 113}, "notes_on_the_results": {"notes": ["A rougher run with slight opposed spins ended close enough in energy to parallel spins that those may not be the lowest, so the kind of order isn't decided.", "By their coarse meshes of k-points, the list's energies can be several meV off.", "DFT often gives a metal weak moments that the real one lacks, so this one's may not be real.", "This is the lowest state found from seven collinear starts. The list's distances and energies, per magnetic atom, are from rougher runs with fewer k-points, on the structure relaxed from parallel spins. With the two compared states relaxed and with the full k-points, the best other state lies 10.0 meV per magnetic atom higher. Most of the moment lies outside the spheres of the atoms that count as magnetic, so these energies aren't couplings between those atoms' spins. One rougher run, whose opposed spins are slight within the atomic spheres, ended 4.3 meV per magnetic atom above parallel spins, and isn't counted among the other states. So parallel spins may lead by less or not at all. The atoms that count as magnetic here are 2/3 of the Ba.", "It isn't a half-metal: the minority spin has a gap of 1.17 eV, but the Fermi level lies 0.22 eV above it."]}}